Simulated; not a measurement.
{"formula": "CaYbAgSi3", "space_group": "Fmmm", "property": "orbital make-up of the electronic states", "method": {"name": "r²SCAN, with Löwdin's projections of the states", "program": "our DFT code", "known_error": "In our tests on 61 crystals, our DFT code and VASP agreed within 0.05 eV on a centre and 1 point on a share nine times in ten, but another choice of orbitals often changes a share by 10 to 60% of itself, and typically moves a centre by 0.1 eV, or by 0.3 for an early metal's d and 0.7 for a metal's p."}, "notes": ["Our DFT code projects the states on free atoms' orbitals, made orthogonal by Löwdin's method, and our own script averages over energy, so counts and shares are approximate.", "A shell's centre is the mean energy of the middle 80% of its filled states, over all its element's atoms, and its marks are the means around their 10% and 90% points. Its count includes its share of the bonds, so a formally empty shell has one too.", "Energies are from the Fermi level, and states are counted down to −12 eV, or −17 for Yb 5d and Si 3p. A shell may have gaps between its marks, so its centre is a mean and needn't be a level. Weight in a distant band can pull a mark far out, and the centre too.", "Densities of states are of both spins, and are converged to about 5%, except beside narrow peaks and in dips. Those at the Fermi level are averaged over about 0.1 eV, so beside a steep edge they take in its tail.", "The rest of the states lies in shells that aren't named, such as most elements' outer s, or in no orbital, as between the atoms. Most metals' empty p shells aren't projected on, so their neighbours' counts and shares take in part of that weight.", "The empty d shell of Ca is projected on for the shares, and not for the counts.", "The d shells of Ca and Yb are wide enough to take in part of the neighbours' states, so their weight in the filled states and at the Fermi level can be too high.", "These states are calculated without spin–orbit coupling, which would split Yb 4f.", "The remaining notes are on the crystal's structure and ground state.", "r²SCAN binds trivalent Yb too weakly, by about 0.6 eV for each Yb atom beyond its usual error, and divalent YbCl₂ by 0.4, in our tests against measurement. It also puts Yb's filled 4f levels too high, which narrows the gap of a compound of divalent Yb or closes it."], "structure": {"cell": {"a": 8.257, "b": 8.386, "c": 14.367}, "sites": [["Ca", "8f", 0.25, 0.25, 0.25], ["Yb", "8h", 0, 0.2554, 0], ["Ag", "8i", 0, 0, 0.1674], ["Si", "8i", 0, 0, 0.3395], ["Si", "16n", 0.2455, 0, 0.4197]], "relaxed_in": "r²SCAN", "starting_structure": "a calculated one from the Open Quantum Materials Database"}, "values": {"filled_shells": {"Yb 5d": {"electrons_per_atom": 1.9, "centre_eV": -3.91, "lower_mark_eV": -9.9, "upper_mark_eV": -0.6}, "Yb 4f": {"electrons_per_atom": 13.8, "centre_eV": -0.3, "lower_mark_eV": -0.4, "upper_mark_eV": -0.2}, "Ag 4d": {"electrons_per_atom": 9.7, "centre_eV": -6.02, "lower_mark_eV": -6.9, "upper_mark_eV": -4.9}, "Si 3p": {"electrons_per_atom": 3.2, "centre_eV": -3.38, "lower_mark_eV": -7.4, "upper_mark_eV": -1.1}}, "states_at_the_fermi_level_per_eV_per_atom": 0.35, "mean_states_per_eV_per_atom_in_ranges_from_the_fermi_level": {"−1.5 to 0 eV": 1.83, "−0.3 to 0 eV": null, "0 to 0.3 eV": 0.31, "0 to 1.5 eV": 0.34}, "shares_at_the_fermi_level_percent": {"Yb 4f": 38, "Si 3p": 22, "Yb 5d": 15, "Ca 3d": 14, "Ag 4d": 1, "the rest": 10}, "states_at_the_fermi_level_per_eV_per_atom_of_its_element": {"Ca 3d": 0.29, "Yb 5d": 0.31, "Yb 4f": 0.81, "Ag 4d": 0.029, "Si 3p": 0.15}}, "ground_state": {"method": "r²SCAN", "program": "our DFT code", "energy_above_hull_meV_per_atom": 0, "magnetic_order": "none"}, "notes_on_the_results": {"notes": ["No value is given for the mean density of states from −0.3 to 0 eV, since the k-mesh may be too coarse for it.", "Within 1.5 eV of the Fermi level the density of states, per eV and atom and averaged over about 0.1 eV, is highest (10.52) at −0.30 eV. It stays above half of that from −0.42 to −0.18 eV. Within 1.5 eV of the Fermi level it is lowest (0.21) at +0.95 eV."]}, "run_times": {"this_property": ["Our DFT code, r²SCAN single point with density of states, 2 runs (12 atoms, 7×7×7 k-mesh, 12×12×12 k-mesh for the density of states): 54 to 64 s each on 16 vCPUs (Intel Xeon).", "Of these, the runs added for the analysis of the shells (methods run: r²SCAN) used 17 vCPU-minutes.", "Of these, the runs added for the analysis of the Fermi level (methods run: r²SCAN) used 14 vCPU-minutes.", "A calculation may also rest on runs that weren't added for it."]}}